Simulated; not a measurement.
{"material": "NiB on Si(001)", "family": "metallic compounds on silicon and germanium", "design": {"semiconductor": "Si", "face": "(001)", "contact": "NiB"}, "name": "NiB on Si(001)", "semiconductor": "Si", "semiconductor_face": "(001)", "contact": "NiB", "contact_structure": "relaxed from COD 9008947", "contact_space_group": "Cmcm", "spin": "none, so any magnetic order is left out", "terminating_element": null, "segregated_element": null, "method": "Periodic cells of alternating semiconductor and contact, each with two interfaces and its own orientation of the contact, which takes the strain. The learned potential PET-MAD chose each cell's endings and arrangement. Our DFT code then relaxed all but the semiconductor's middle in r²SCAN (PAW, 480 eV). A barrier joins r²SCAN's Fermi level to the bulk's HSE06 band edges through the electrostatic potential in that middle, with spin–orbit coupling in the valence edge. It and the interface energy are means of the cell's two interfaces. The interface energy is against the bulk semiconductor and the strained contact, whose strain energy is the learned potential's, at the chemical potentials given, which are in the middle of any range that is left free, and against the pure element for any added atoms. That with no reservoir has each cell at the potentials that favour it least, of those that the two crystals allow. A relaxation has settled once its forces are under 0.12 eV/Å and the next step promises under 0.03 eV, or once they are under 0.35 eV/Å and two steps have gained under 0.03 eV.", "check_against_measurements": {"summary": "This method failed its comparison with measurements on such contacts. Against published barriers of 12 compound contacts on Si and Ge, half of them sputtered nitrides and most with one reading, it was 0.30 eV off (root mean square). The difference between two contacts was 0.36 eV off, which is worse than the 0.26 eV of predicting none, and had the right sign in only 7 of 18 pairs that differ by 0.2 eV or more. Three of the nitrides, including the worst miss, had an amorphous layer at the interface, which the calculation lacks, but it fails without them too. SiGe and interface energies are unchecked. So these values are this method's, and aren't known to be a real contact's.", "properties": {}}, "notes": ["every interface is clean and at 0 K; the search lets the outer 3 to 4 Å of each crystal mix, which for a reactive metal can take up most or all of the contact, as that may be only 11 Å thick", "the search is short and can miss the lowest arrangement, and the barriers have no image lowering or band bending", "the k-mesh is shifted to leave out the zone's centre, so states at a band's very edge aren't sampled; a negative barrier means that the Fermi level lies in the band, and its size is rough", "VASP supplied the band edges' small steps from the k-mesh to the true extrema, and the spin–orbit shift"], "caution": "Some of these results are doubtful; see the notes after them.", "electron_barrier_eV": 0.53, "hole_barrier_eV": 0.59, "hse06_band_gap_eV": 1.12, "interface_energy_J_per_m2": 0.4, "interface_energy_with_no_reservoir_J_per_m2": 0.9, "values_are": "means over the cells", "cells_without_a_result": 0, "barrier_standard_error_eV": 0.08, "barrier_standard_error_is": "from the 0.14 eV by which such a contact's cells usually scatter", "chemical_potentials_against_the_elements_eV": {"Si": 0.0, "Ni": -0.25, "B": -0.25}, "cells": [{"contact_face": "(110)", "contact_strains_percent": [-2.2, -2.7], "area_angstrom2": 88.8, "formula": "B64Ni84Si102", "electron_barrier_eV": 0.57, "hole_barrier_eV": 0.55, "interface_energy_J_per_m2": 0.3, "rough_electron_barriers_at_the_semiconductors_upper_and_lower_faces_from_the_field_in_its_middle_eV": [0.63, 0.5], "depth_of_the_deepest_atom_whose_bonding_differs_from_the_bulks_angstrom": 4.1, "k_mesh": [4, 2, 1], "largest_force_eV_per_angstrom": 0.119, "relaxation_settled": true, "thickest_mixed_layer_angstrom": 0.8, "contact_atoms": 148, "contact_atoms_over_3.6_angstrom_from_the_semiconductors": 86, "structure_from_the_learned_potential": {"lattice_angstrom": [[7.693, 0.0, 0.0], [0.0, 11.539, 0.0], [2.008, -2.893, 36.049]], "species": ["Ni", "Ni", "Ni", "Ni", "Ni", "Ni", "Ni", "Ni", "B", "B", "B", "B", "B", "B", "B", "B", "B", "B", "B", "B", "B", "B", "B", "B", "Ni", "Ni", "Ni", "Ni", "Ni", "Ni", "Ni", "Ni", "Ni", "Ni", "Ni", "Ni", "Ni", "Ni", "Ni", "Ni", "Si", "Si", "Si", "Si", "Si", "Si", "Ni", "Ni", "Si", "Si", "Si", "Si", "Si", "Si", "Si", "Si", "Si", "Si", "Si", "Si", "Si", "Si", "Si", "Si", "Si", "Si", "Si", "Si", "Si", "Si", "Si", "Si", "Si", "Si", "Si", "Si", "Si", "Si", "Si", "Si", "Si", "Si", "Si", "Si", "Si", "Si", "Si", "Si", "Si", "Si", "Si", "Si", "Si", "Si", "Si", "Si", "Si", "Si", "Si", "Si", "Si", "Si", "Si", "Si", "Si", "Si", "Si", "Si", "Si", "Si", "Si", "Si", "Si", "Si", "Si", "Si", "Si", "Si", "Si", "Si", "Si", "Si", "Si", "Si", "Si", "Si", "Si", "Si", "Si", "Si", "Si", "Si", "Si", "Si", "Si", "Si", "Si", "Ni", "Si", "Ni", "Si", "Si", "Si", "Si", "Si", "Si", "Ni", "Ni", "Ni", "Ni", "Ni", "Ni", "Ni", "Ni", "Ni", "Ni", "Ni", "Ni", "Ni", "Ni", "Ni", "Ni", "B", "B", "B", "B", "B", "B", "B", "B", "B", "B", "B", "B", "B", "B", "B", "B", "Ni", "Ni", "Ni", "Ni", "Ni", "Ni", "Ni", "Ni", "Ni", "Ni", "Ni", "Ni", "Ni", "Ni", "Ni", "Ni", "B", "B", "B", "B", "B", "B", "B", "B", "B", "B", "B", "B", "B", "B", "B", "B", "Ni", "Ni", "Ni", "Ni", "Ni", "Ni", "Ni", "Ni", "Ni", "Ni", "Ni", "Ni", "Ni", "Ni", "Ni", "Ni", "B", "B", "B", "B", "B", "B", "B", "B", "B", "B", "B", "B", "B", "B", "B", "B", "Ni", "Ni", "Ni", "Ni", "Ni", "Ni", "Ni", "Ni"], "cartesian_positions_angstrom": [[4.773, 3.775, -14.224], [0.928, 3.752, -14.228], [4.768, 0.821, -14.166], [0.938, 0.828, -14.186], [0.932, 6.697, -14.114], [4.778, 6.684, -14.087], [0.938, 9.511, -14.074], [4.765, 9.476, -14.014], [6.734, 0.849, -13.426], [6.73, 3.749, -13.4], [2.868, 3.765, -13.39], [2.88, 0.857, -13.322], [6.729, 6.669, -13.26], [6.727, 9.494, -13.258], [2.881, 6.651, -13.264], [2.901, 9.495, -13.181], [5.772, 2.346, -13.055], [1.929, 5.186, -12.981], [5.763, 5.171, -12.949], [5.761, 10.955, -12.922], [1.91, 2.33, -13.0], [1.97, 10.978, -12.844], [1.936, 8.049, -12.763], [5.763, 8.036, -12.75], [0.031, 5.168, -12.395], [3.873, 2.367, -12.379], [3.889, 5.149, -12.304], [0.028, 2.28, -12.377], [0.059, 10.987, -12.225], [0.029, 8.115, -12.109], [3.878, 11.011, -12.057], [3.898, 7.955, -11.934], [5.776, 0.994, -11.638], [1.886, 3.764, -11.539], [5.832, 3.699, -11.473], [5.814, 9.542, -11.357], [1.962, 1.047, -11.41], [1.884, 6.46, -11.35], [1.969, 9.512, -11.314], [5.894, 6.43, -11.309], [7.648, 0.734, -10.293], [3.897, 6.11, -10.281], [3.932, 1.586, -10.277], [0.067, 5.251, -10.192], [0.037, 9.781, -10.14], [3.91, 9.598, -10.149], [0.152, 2.908, -9.947], [5.427, 11.433, -9.619], [5.924, 2.083, -9.032], [1.94, 1.869, -9.0], [5.819, 5.789, -8.897], [1.986, 5.863, -8.908], [1.984, 9.612, -8.806], [5.868, 9.428, -8.748], [1.913, 3.85, -7.631], [5.72, 3.864, -7.504], [1.946, 0.027, -7.505], [1.916, 7.702, -7.467], [5.787, 7.584, -7.393], [5.766, 0.012, -7.42], [3.836, 0.01, -6.104], [3.796, 3.839, -6.15], [3.832, 7.688, -6.103], [0.028, 0.004, -6.132], [0.0, 3.854, -6.181], [0.023, 7.688, -6.085], [3.846, 1.923, -4.76], [3.846, 5.77, -4.76], [3.846, 9.616, -4.76], [0.0, 1.923, -4.76], [0.0, 5.77, -4.76], [0.0, 9.616, -4.76], [5.77, 9.616, -3.4], [5.77, 1.923, -3.4], [5.77, 5.77, -3.4], [1.923, 9.616, -3.4], [1.923, 1.923, -3.4], [1.923, 5.77, -3.4], [5.77, 11.539, -2.04], [5.77, 3.846, -2.04], [5.77, 7.693, -2.04], [1.923, 11.539, -2.04], [1.923, 3.846, -2.04], [1.923, 7.693, -2.04], [0.0, 7.693, -0.68], [0.0, 0.0, -0.68], [0.0, 3.846, -0.68], [3.846, 7.693, -0.68], [3.846, 0.0, -0.68], [3.846, 3.846, -0.68], [0.0, 9.616, 0.68], [0.0, 1.923, 0.68], [0.0, 5.77, 0.68], [3.846, 9.616, 0.68], [3.846, 1.923, 0.68], [3.846, 5.77, 0.68], [1.923, 5.77, 2.04], [1.923, 9.616, 2.04], [1.923, 1.923, 2.04], [5.77, 5.77, 2.04], [5.77, 9.616, 2.04], [5.77, 1.923, 2.04], [1.923, 7.693, 3.4], [1.923, 11.539, 3.4], [1.923, 3.846, 3.4], [5.77, 7.693, 3.4], [5.77, 11.539, 3.4], [5.77, 3.846, 3.4], [3.846, 3.846, 4.76], [3.846, 7.693, 4.76], [3.846, 0.0, 4.76], [0.0, 3.846, 4.76], [0.0, 7.693, 4.76], [0.0, 0.0, 4.76], [3.864, 5.772, 6.117], [3.806, 9.618, 6.133], [3.856, 1.92, 6.113], [7.705, 5.757, 6.137], [7.653, 9.615, 6.117], [7.716, 1.932, 6.128], [1.862, 9.62, 7.487], [5.73, 9.575, 7.496], [5.777, 1.929, 7.474], [1.959, 5.76, 7.491], [1.957, 1.946, 7.5], [5.772, 5.751, 7.503], [5.734, 11.527, 8.796], [1.854, 7.69, 8.835], [1.836, 0.015, 8.842], [2.173, 3.854, 8.856], [5.727, 7.662, 8.867], [5.906, 3.826, 8.868], [0.213, 3.86, 10.106], [3.77, 7.632, 10.182], [3.727, 11.351, 10.204], [7.639, 7.648, 10.24], [7.656, 11.499, 10.305], [5.608, 0.969, 10.828], [4.837, 3.76, 10.97], [2.536, 3.764, 11.058], [7.52, 5.679, 11.562], [3.528, 5.774, 11.58], [3.529, 1.762, 11.583], [7.542, 2.062, 11.587], [3.647, 9.484, 11.632], [7.54, 9.556, 11.633], [5.54, 5.215, 12.718], [5.545, 2.369, 12.78], [5.549, 10.794, 12.832], [1.712, 10.83, 12.865], [1.707, 5.294, 12.879], [5.559, 8.193, 12.898], [1.724, 2.23, 12.891], [1.71, 8.185, 12.901], [3.612, 3.771, 13.57], [7.487, 3.751, 13.631], [7.458, 0.878, 13.641], [7.454, 6.616, 13.671], [3.633, 0.849, 13.692], [3.628, 6.649, 13.698], [7.462, 9.517, 13.824], [3.614, 9.515, 13.826], [5.579, 0.851, 14.282], [5.574, 6.641, 14.294], [1.731, 3.757, 14.302], [5.568, 3.765, 14.307], [1.722, 0.83, 14.332], [1.72, 6.664, 14.348], [5.573, 9.518, 14.424], [1.722, 9.518, 14.424], [4.613, 2.322, 14.701], [4.611, 5.184, 14.712], [4.626, 10.981, 14.758], [0.758, 2.311, 14.744], [0.76, 10.986, 14.763], [0.758, 5.185, 14.752], [4.617, 8.053, 14.781], [0.755, 8.054, 14.783], [2.717, 2.331, 15.546], [6.558, 2.316, 15.549], [2.715, 5.172, 15.559], [6.556, 5.177, 15.562], [6.563, 11.004, 15.59], [6.558, 8.033, 15.603], [2.718, 10.982, 15.609], [2.714, 8.051, 15.619], [0.793, 9.519, 16.366], [4.651, 9.517, 16.369], [0.803, 0.89, 16.355], [4.646, 0.893, 16.344], [0.797, 3.749, 16.352], [4.648, 3.748, 16.348], [0.796, 6.606, 16.37], [4.641, 6.606, 16.36], [6.596, 9.512, 17.176], [2.75, 9.511, 17.183], [6.605, 0.879, 17.161], [2.763, 0.879, 17.16], [6.606, 3.751, 17.157], [2.765, 3.752, 17.156], [6.597, 6.615, 17.18], [2.755, 6.616, 17.177], [5.665, 8.061, 17.55], [1.818, 8.063, 17.556], [5.672, 10.966, 17.536], [1.826, 10.964, 17.543], [5.669, 2.316, 17.532], [1.828, 2.317, 17.533], [5.664, 5.181, 17.547], [1.821, 5.182, 17.548], [3.791, 8.056, 18.344], [7.632, 8.059, 18.34], [3.794, 10.96, 18.323], [7.637, 10.959, 18.322], [3.795, 2.32, 18.328], [7.638, 2.321, 18.325], [3.79, 5.187, 18.347], [7.635, 5.184, 18.346], [1.863, 9.498, 19.144], [5.71, 9.499, 19.151], [1.867, 0.875, 19.132], [5.713, 0.872, 19.136], [1.864, 3.76, 19.158], [5.711, 3.764, 19.162], [1.859, 6.621, 19.164], [5.708, 6.618, 19.176], [7.669, 9.491, 19.931], [3.834, 9.492, 19.931], [7.677, 0.875, 19.91], [3.835, 0.871, 19.914], [7.676, 3.766, 19.959], [3.831, 3.77, 19.956], [7.666, 6.613, 19.969], [3.832, 6.618, 19.971], [6.729, 8.044, 20.335], [2.897, 8.048, 20.33], [6.745, 10.949, 20.281], [2.909, 10.948, 20.28], [6.748, 2.327, 20.3], [2.901, 2.325, 20.303], [6.726, 5.192, 20.362], [2.888, 5.198, 20.354], [4.86, 8.024, 21.166], [1.001, 8.022, 21.13], [4.86, 10.938, 21.098], [1.007, 10.944, 21.062], [4.856, 2.346, 21.115], [1.01, 2.344, 21.12], [4.858, 5.205, 21.193], [1.004, 5.205, 21.165]]}, "structure_relaxed_in_r2scan": {"lattice_angstrom": [[7.693, 0.0, 0.0], [0.0, 11.539, 0.0], [2.006, -2.907, 36.079]], "species": ["Ni", "Ni", "Ni", "Ni", "Ni", "Ni", "Ni", "Ni", "B", "B", "B", "B", "B", "B", "B", "B", "B", "B", "B", "B", "B", "B", "B", "B", "Ni", "Ni", "Ni", "Ni", "Ni", "Ni", "Ni", "Ni", "Ni", "Ni", "Ni", "Ni", "Ni", "Ni", "Ni", "Ni", "Si", "Si", "Si", "Si", "Si", "Si", "Ni", "Ni", "Si", "Si", "Si", "Si", "Si", "Si", "Si", "Si", "Si", "Si", "Si", "Si", "Si", "Si", "Si", "Si", "Si", "Si", "Si", "Si", "Si", "Si", "Si", "Si", "Si", "Si", "Si", "Si", "Si", "Si", "Si", "Si", "Si", "Si", "Si", "Si", "Si", "Si", "Si", "Si", "Si", "Si", "Si", "Si", "Si", "Si", "Si", "Si", "Si", "Si", "Si", "Si", "Si", "Si", "Si", "Si", "Si", "Si", "Si", "Si", "Si", "Si", "Si", "Si", "Si", "Si", "Si", "Si", "Si", "Si", "Si", "Si", "Si", "Si", "Si", "Si", "Si", "Si", "Si", "Si", "Si", "Si", "Si", "Si", "Si", "Si", "Si", "Si", "Si", "Ni", "Si", "Ni", "Si", "Si", "Si", "Si", "Si", "Si", "Ni", "Ni", "Ni", "Ni", "Ni", "Ni", "Ni", "Ni", "Ni", "Ni", "Ni", "Ni", "Ni", "Ni", "Ni", "Ni", "B", "B", "B", "B", "B", "B", "B", "B", "B", "B", "B", "B", "B", "B", "B", "B", "Ni", "Ni", "Ni", "Ni", "Ni", "Ni", "Ni", "Ni", "Ni", "Ni", "Ni", "Ni", "Ni", "Ni", "Ni", "Ni", "B", "B", "B", "B", "B", "B", "B", "B", "B", "B", "B", "B", "B", "B", "B", "B", "Ni", "Ni", "Ni", "Ni", "Ni", "Ni", "Ni", "Ni", "Ni", "Ni", "Ni", "Ni", "Ni", "Ni", "Ni", "Ni", "B", "B", "B", "B", "B", "B", "B", "B", "B", "B", "B", "B", "B", "B", "B", "B", "Ni", "Ni", "Ni", "Ni", "Ni", "Ni", "Ni", "Ni"], "cartesian_positions_angstrom": [[4.757, 3.787, -14.24], [0.922, 3.78, -14.266], [4.758, 0.823, -14.155], [0.934, 0.834, -14.195], [0.928, 6.714, -14.121], [4.771, 6.697, -14.095], [0.932, 9.521, -14.066], [4.754, 9.51, -13.995], [6.729, 0.866, -13.412], [6.718, 3.772, -13.449], [2.873, 3.783, -13.405], [2.874, 0.872, -13.32], [6.724, 6.673, -13.271], [6.737, 9.513, -13.262], [2.876, 6.658, -13.258], [2.901, 9.517, -13.185], [5.752, 2.356, -13.078], [1.926, 5.2, -12.998], [5.754, 5.19, -12.974], [5.77, 10.985, -12.898], [1.916, 2.344, -13.037], [1.961, 10.984, -12.859], [1.932, 8.066, -12.78], [5.77, 8.054, -12.784], [0.02, 5.174, -12.407], [3.863, 2.372, -12.367], [3.887, 5.15, -12.304], [0.023, 2.338, -12.465], [0.046, 11.012, -12.213], [0.029, 8.096, -12.109], [3.885, 11.061, -12.042], [3.892, 7.974, -11.971], [5.828, 1.078, -11.561], [1.852, 3.766, -11.566], [5.833, 3.716, -11.527], [5.81, 9.54, -11.363], [1.899, 1.083, -11.403], [1.872, 6.433, -11.329], [1.963, 9.53, -11.313], [5.892, 6.404, -11.292], [7.657, 0.576, -10.18], [3.891, 6.171, -10.277], [3.893, 1.507, -10.27], [0.079, 5.145, -10.186], [0.038, 9.64, -10.131], [3.911, 9.557, -10.142], [0.11, 2.786, -10.082], [5.376, 11.383, -9.618], [5.906, 2.05, -9.062], [1.92, 1.905, -9.009], [5.845, 5.791, -8.915], [1.976, 5.87, -8.911], [1.99, 9.609, -8.788], [5.87, 9.425, -8.713], [1.958, 3.862, -7.609], [5.735, 3.855, -7.529], [1.93, 0.044, -7.519], [1.916, 7.694, -7.458], [5.777, 7.569, -7.385], [5.768, 0.014, -7.417], [3.829, 0.013, -6.114], [3.826, 3.841, -6.144], [3.826, 7.685, -6.097], [0.026, -0.001, -6.133], [0.018, 3.851, -6.191], [0.019, 7.693, -6.082], [3.846, 1.923, -4.76], [3.846, 5.77, -4.76], [3.846, 9.616, -4.76], [0.0, 1.923, -4.76], [0.0, 5.77, -4.76], [0.0, 9.616, -4.76], [5.77, 9.616, -3.4], [5.77, 1.923, -3.4], [5.77, 5.77, -3.4], [1.923, 9.616, -3.4], [1.923, 1.923, -3.4], [1.923, 5.77, -3.4], [5.77, 11.539, -2.04], [5.77, 3.846, -2.04], [5.77, 7.693, -2.04], [1.923, 11.539, -2.04], [1.923, 3.846, -2.04], [1.923, 7.693, -2.04], [0.0, 7.693, -0.68], [0.0, 0.0, -0.68], [0.0, 3.846, -0.68], [3.846, 7.693, -0.68], [3.846, 0.0, -0.68], [3.846, 3.846, -0.68], [0.0, 9.616, 0.68], [0.0, 1.923, 0.68], [0.0, 5.77, 0.68], [3.846, 9.616, 0.68], [3.846, 1.923, 0.68], [3.846, 5.77, 0.68], [1.923, 5.77, 2.04], [1.923, 9.616, 2.04], [1.923, 1.923, 2.04], [5.77, 5.77, 2.04], [5.77, 9.616, 2.04], [5.77, 1.923, 2.04], [1.923, 7.693, 3.4], [1.923, 11.539, 3.4], [1.923, 3.846, 3.4], [5.77, 7.693, 3.4], [5.77, 11.539, 3.4], [5.77, 3.846, 3.4], [3.846, 3.846, 4.76], [3.846, 7.693, 4.76], [3.846, 0.0, 4.76], [0.0, 3.846, 4.76], [0.0, 7.693, 4.76], [0.0, 0.0, 4.76], [3.864, 5.77, 6.119], [3.807, 9.618, 6.126], [3.86, 1.921, 6.11], [7.704, 5.757, 6.134], [7.652, 9.615, 6.111], [7.714, 1.932, 6.124], [1.863, 9.62, 7.474], [5.729, 9.575, 7.488], [5.781, 1.918, 7.478], [1.954, 5.767, 7.491], [1.959, 1.94, 7.494], [5.777, 5.751, 7.507], [5.725, 11.519, 8.794], [1.852, 7.7, 8.827], [1.836, 0.01, 8.83], [2.156, 3.851, 8.843], [5.724, 7.67, 8.858], [5.928, 3.819, 8.866], [0.218, 3.859, 10.162], [3.767, 7.64, 10.181], [3.716, 11.345, 10.209], [7.636, 7.652, 10.236], [7.658, 11.482, 10.296], [5.611, 0.923, 10.842], [4.831, 3.772, 10.97], [2.551, 3.764, 11.035], [7.506, 5.699, 11.564], [3.537, 5.78, 11.572], [3.528, 1.761, 11.573], [7.534, 2.023, 11.589], [3.646, 9.479, 11.646], [7.529, 9.55, 11.641], [5.542, 5.22, 12.727], [5.541, 2.346, 12.782], [5.57, 10.806, 12.872], [1.729, 10.823, 12.874], [1.708, 5.268, 12.878], [5.568, 8.218, 12.901], [1.72, 2.255, 12.888], [1.739, 8.212, 12.904], [3.614, 3.765, 13.559], [7.482, 3.75, 13.647], [7.46, 0.879, 13.666], [7.462, 6.639, 13.678], [3.629, 0.849, 13.687], [3.625, 6.665, 13.689], [7.478, 9.514, 13.837], [3.629, 9.519, 13.846], [5.57, 0.86, 14.301], [5.57, 6.643, 14.294], [1.723, 3.756, 14.324], [5.557, 3.764, 14.324], [1.723, 0.839, 14.337], [1.722, 6.663, 14.342], [5.585, 9.519, 14.446], [1.734, 9.522, 14.444], [4.606, 2.323, 14.709], [4.608, 5.192, 14.701], [4.631, 10.986, 14.774], [0.758, 2.308, 14.75], [0.771, 10.986, 14.772], [0.758, 5.198, 14.747], [4.625, 8.055, 14.792], [0.769, 8.056, 14.792], [2.717, 2.335, 15.539], [6.56, 2.325, 15.557], [2.714, 5.169, 15.54], [6.559, 5.176, 15.555], [6.569, 11.009, 15.589], [6.566, 8.032, 15.601], [2.725, 10.993, 15.605], [2.72, 8.047, 15.614], [0.771, 9.519, 16.383], [4.627, 9.517, 16.388], [0.788, 0.886, 16.367], [4.632, 0.894, 16.36], [0.786, 3.753, 16.36], [4.637, 3.755, 16.36], [0.779, 6.61, 16.379], [4.623, 6.604, 16.361], [6.585, 9.514, 17.188], [2.739, 9.513, 17.188], [6.596, 0.881, 17.178], [2.754, 0.885, 17.173], [6.596, 3.755, 17.168], [2.757, 3.755, 17.165], [6.586, 6.616, 17.185], [2.749, 6.614, 17.181], [5.67, 8.059, 17.556], [1.823, 8.061, 17.562], [5.675, 10.969, 17.545], [1.83, 10.968, 17.55], [5.673, 2.322, 17.549], [1.833, 2.323, 17.541], [5.667, 5.184, 17.556], [1.825, 5.181, 17.551], [3.797, 8.055, 18.329], [7.635, 8.062, 18.331], [3.798, 10.96, 18.32], [7.642, 10.96, 18.321], [3.802, 2.323, 18.332], [7.645, 2.324, 18.322], [3.797, 5.189, 18.341], [7.639, 5.187, 18.337], [1.85, 9.495, 19.16], [5.697, 9.493, 19.169], [1.852, 0.869, 19.15], [5.703, 0.869, 19.158], [1.848, 3.77, 19.173], [5.698, 3.772, 19.181], [1.844, 6.625, 19.172], [5.695, 6.621, 19.19], [7.662, 9.484, 19.947], [3.824, 9.486, 19.94], [7.667, 0.874, 19.917], [3.826, 0.871, 19.915], [7.663, 3.778, 19.966], [3.821, 3.777, 19.965], [7.663, 6.617, 19.984], [3.825, 6.62, 19.978], [6.731, 8.042, 20.343], [2.898, 8.043, 20.334], [6.749, 10.944, 20.29], [2.909, 10.944, 20.281], [6.75, 2.331, 20.304], [2.904, 2.331, 20.303], [6.731, 5.204, 20.371], [2.89, 5.205, 20.358], [4.866, 8.028, 21.168], [1.008, 8.032, 21.137], [4.872, 10.936, 21.088], [1.016, 10.94, 21.066], [4.871, 2.345, 21.107], [1.02, 2.348, 21.103], [4.863, 5.199, 21.19], [1.009, 5.209, 21.169]]}}, {"contact_face": "(010)", "contact_strains_percent": [-1.7, -3.3], "area_angstrom2": 74.0, "formula": "B53Ni74Si83", "electron_barrier_eV": 0.47, "hole_barrier_eV": 0.64, "interface_energy_J_per_m2": 0.33, "depth_of_the_deepest_atom_whose_bonding_differs_from_the_bulks_angstrom": 5.4, "k_mesh": [4, 4, 1], "largest_force_eV_per_angstrom": 0.056, "relaxation_settled": true, "thickest_mixed_layer_angstrom": 2.2, "contact_atoms": 127, "contact_atoms_over_3.6_angstrom_from_the_semiconductors": 76, "structure_from_the_learned_potential": {"lattice_angstrom": [[3.846, 7.693, 0.0], [-7.693, 3.846, 0.0], [1.249, -3.757, 35.287]], "species": ["B", "B", "B", "B", "B", "B", "B", "B", "B", "B", "B", "B", "B", "B", "B", "B", "B", "B", "Ni", "Ni", "Ni", "Ni", "Ni", "Ni", "Ni", "Ni", "Ni", "Ni", "Ni", "Ni", "Ni", "Ni", "Ni", "Ni", "Ni", "Ni", "Si", "Si", "Si", "Si", "Si", "Si", "Si", "Si", "Si", "Ni", "Si", "Si", "Si", "Si", "Si", "Si", "Si", "Si", "Si", "Si", "Si", "Si", "Si", "Si", "Si", "Si", "Si", "Si", "Si", "Si", "Si", "Si", "Si", "Si", "Si", "Si", "Si", "Si", "Si", "Si", "Si", "Si", "Si", "Si", "Si", "Si", "Si", "Si", "Si", "Si", "Si", "Si", "Si", "Si", "Si", "Si", "Si", "Si", "Si", "Si", "Si", "Si", "Si", "Si", "Si", "Si", "Si", "Si", "Si", "Si", "Si", "Si", "Si", "Si", "Si", "Si", "Ni", "Ni", "Si", "Ni", "Si", "Si", "Si", "Si", "Si", "Si", "Ni", "Ni", "Ni", "Ni", "Ni", "Si", "Ni", "Ni", "Ni", "Ni", "Ni", "Ni", "Ni", "Ni", "Ni", "Ni", "Ni", "B", "B", "B", "B", "B", "B", "B", "B", "B", "B", "B", "B", "B", "B", "B", "B", "B", "Ni", "Ni", "Ni", "Ni", "Ni", "Ni", "Ni", "Ni", "Ni", "Ni", "Ni", "Ni", "Ni", "Ni", "Ni", "Ni", "Ni", "Ni", "B", "B", "B", "B", "B", "B", "B", "B", "B", "B", "B", "B", "B", "B", "B", "B", "B", "B", "Ni", "Ni", "Ni", "Ni", "Ni", "Ni", "Ni", "Ni", "Ni", "Ni", "Ni", "Ni", "Ni", "Ni", "Ni", "Ni", "Ni", "Ni"], "cartesian_positions_angstrom": [[-2.4, 4.17, -13.914], [0.142, 9.276, -13.905], [0.161, 2.885, -13.893], [2.693, 7.975, -13.886], [-4.997, 5.425, -13.881], [-1.152, 6.712, -13.874], [-2.407, 10.576, -13.877], [1.446, 5.451, -13.853], [-3.703, 7.996, -13.847], [-1.085, 3.548, -12.874], [1.386, 8.607, -12.867], [-3.697, 4.773, -12.856], [-1.087, 9.96, -12.855], [-3.709, 11.202, -12.85], [-6.306, 6.064, -12.841], [0.134, 6.085, -12.815], [-2.464, 7.325, -12.808], [-4.936, 8.663, -12.796], [-2.956, 2.866, -12.391], [-1.778, 5.431, -12.338], [-0.575, 1.589, -12.336], [-0.587, 7.991, -12.301], [-5.624, 4.17, -12.303], [-2.962, 9.289, -12.282], [0.871, 4.204, -12.274], [2.032, 6.714, -12.265], [-4.414, 6.654, -12.262], [-0.995, 3.607, -10.8], [-0.886, 10.048, -10.771], [1.272, 8.627, -10.788], [-3.737, 11.253, -10.779], [-3.6, 4.634, -10.75], [-6.466, 6.03, -10.736], [-4.817, 8.693, -10.708], [-2.539, 7.19, -10.685], [0.018, 6.129, -10.632], [-2.842, 9.407, -9.848], [-4.516, 6.449, -9.794], [-0.66, 1.575, -9.733], [0.917, 4.225, -9.652], [2.026, 6.804, -9.655], [-5.627, 4.134, -9.605], [-0.637, 8.076, -9.621], [-2.789, 2.847, -9.524], [-1.807, 5.336, -9.467], [-3.757, 7.952, -8.403], [-2.016, 3.939, -7.515], [-1.728, 8.592, -7.512], [1.812, 4.522, -7.425], [-5.72, 3.348, -7.359], [1.922, 6.926, -7.318], [0.008, 7.697, -6.132], [-3.846, 3.878, -6.086], [-3.818, 7.718, -6.181], [-7.69, 3.793, -6.152], [-0.048, 3.841, -6.144], [0.0, 9.616, -4.76], [-3.846, 5.77, -4.76], [-3.846, 9.616, -4.76], [0.0, 1.923, -4.76], [0.0, 5.77, -4.76], [1.923, 5.77, -3.4], [-1.923, 1.923, -3.4], [-1.923, 5.77, -3.4], [-1.923, 9.616, -3.4], [-5.77, 5.77, -3.4], [1.923, 7.693, -2.04], [-1.923, 3.846, -2.04], [-1.923, 7.693, -2.04], [-5.77, 3.846, -2.04], [-5.77, 7.693, -2.04], [-3.846, 7.693, -0.68], [-7.693, 3.846, -0.68], [0.0, 3.846, -0.68], [0.0, 7.693, -0.68], [-3.846, 3.846, -0.68], [-3.846, 9.616, 0.68], [0.0, 1.923, 0.68], [0.0, 5.77, 0.68], [0.0, 9.616, 0.68], [-3.846, 5.77, 0.68], [-1.923, 5.77, 2.04], [-1.923, 9.616, 2.04], [-5.77, 5.77, 2.04], [1.923, 5.77, 2.04], [-1.923, 1.923, 2.04], [-1.923, 7.693, 3.4], [-5.77, 3.846, 3.4], [-5.77, 7.693, 3.4], [1.923, 7.693, 3.4], [-1.923, 3.846, 3.4], [0.0, 3.846, 4.76], [0.0, 7.693, 4.76], [-3.846, 3.846, 4.76], [-3.846, 7.693, 4.76], [-3.846, 11.539, 4.76], [-0.048, 5.763, 6.086], [0.1, 9.635, 6.154], [-3.856, 5.743, 6.091], [-3.879, 9.624, 6.122], [-0.034, 1.932, 6.176], [-1.888, 9.643, 7.378], [-5.754, 5.748, 7.439], [1.838, 5.816, 7.434], [-1.958, 5.647, 7.45], [-1.882, 1.907, 7.692], [-5.65, 7.711, 8.663], [-1.812, 7.616, 8.638], [-6.004, 3.929, 8.892], [2.034, 7.526, 9.049], [-1.845, 4.057, 9.183], [-3.711, 8.444, 9.733], [-1.532, 9.653, 9.733], [-2.398, 2.015, 9.954], [-0.039, 7.738, 10.194], [-3.914, 10.688, 10.368], [-4.086, 3.718, 10.477], [-0.348, 4.847, 10.856], [-6.771, 4.975, 10.927], [-2.885, 6.499, 10.993], [-5.95, 7.449, 10.976], [2.33, 8.29, 11.731], [1.538, 5.867, 11.766], [-0.315, 2.712, 11.803], [-4.788, 5.548, 11.82], [-2.413, 4.331, 11.829], [-0.118, 9.378, 11.843], [-2.37, 10.182, 11.924], [-3.949, 8.265, 11.951], [-0.913, 6.706, 11.975], [-6.838, 4.812, 13.357], [-4.411, 3.604, 13.402], [-3.022, 6.245, 13.422], [-5.762, 7.456, 13.414], [-0.464, 4.782, 13.419], [-4.362, 10.202, 13.445], [0.89, 7.566, 13.471], [-1.944, 2.276, 13.484], [-1.842, 8.661, 13.505], [1.436, 5.614, 13.862], [0.038, 2.83, 13.898], [-2.45, 4.246, 13.913], [-4.988, 5.557, 13.916], [0.08, 9.353, 13.978], [-3.783, 8.115, 13.984], [-1.108, 6.794, 13.995], [-2.477, 10.658, 14.05], [-3.72, 4.91, 14.962], [-6.326, 6.147, 14.956], [-5.042, 8.777, 14.979], [0.162, 6.166, 14.984], [-1.181, 3.555, 14.977], [-3.777, 11.353, 15.011], [-1.18, 10.009, 15.03], [-2.462, 7.432, 15.04], [1.436, 8.731, 15.045], [-1.791, 5.5, 15.557], [0.748, 4.239, 15.554], [-4.4, 6.809, 15.556], [-3.105, 2.984, 15.586], [-0.528, 1.654, 15.581], [-5.642, 4.273, 15.58], [-0.515, 8.078, 15.599], [2.059, 6.851, 15.597], [-3.118, 9.37, 15.6], [0.115, 6.157, 17.109], [-5.028, 8.727, 17.106], [-2.459, 7.432, 17.115], [-1.17, 3.603, 17.106], [-6.296, 6.176, 17.104], [-3.725, 4.901, 17.11], [1.393, 8.746, 17.118], [-3.721, 11.305, 17.115], [-1.172, 10.018, 17.121], [-1.807, 5.522, 17.687], [0.748, 4.24, 17.669], [-4.379, 6.808, 17.686], [-3.095, 2.973, 17.69], [-0.526, 1.686, 17.685], [-5.647, 4.258, 17.687], [-0.531, 8.087, 17.692], [2.04, 6.814, 17.682], [-3.097, 9.369, 17.692], [-0.528, 4.882, 18.714], [-5.664, 7.447, 18.708], [-3.091, 6.163, 18.717], [-1.812, 2.327, 18.714], [-6.93, 4.896, 18.709], [-4.37, 3.613, 18.721], [0.756, 7.449, 18.709], [-4.374, 10.013, 18.711], [-1.816, 8.727, 18.716], [-2.449, 4.247, 19.295], [0.108, 2.964, 19.289], [-5.004, 5.533, 19.296], [0.108, 9.377, 19.291], [2.686, 8.102, 19.283], [-2.437, 10.664, 19.285], [-1.169, 6.804, 19.29], [1.392, 5.519, 19.279], [-3.739, 8.074, 19.286], [-0.535, 4.88, 20.827], [-5.674, 7.437, 20.831], [-3.082, 6.157, 20.848], [-1.829, 2.33, 20.832], [-6.911, 4.9, 20.822], [-4.362, 3.612, 20.842], [0.757, 7.454, 20.809], [-4.36, 10.006, 20.789], [-1.822, 8.728, 20.824]]}, "structure_relaxed_in_r2scan": {"lattice_angstrom": [[3.846, 7.693, 0.0], [-7.693, 3.846, 0.0], [1.245, -3.758, 35.329]], "species": ["B", "B", "B", "B", "B", "B", "B", "B", "B", "B", "B", "B", "B", "B", "B", "B", "B", "B", "Ni", "Ni", "Ni", "Ni", "Ni", "Ni", "Ni", "Ni", "Ni", "Ni", "Ni", "Ni", "Ni", "Ni", "Ni", "Ni", "Ni", "Ni", "Si", "Si", "Si", "Si", "Si", "Si", "Si", "Si", "Si", "Ni", "Si", "Si", "Si", "Si", "Si", "Si", "Si", "Si", "Si", "Si", "Si", "Si", "Si", "Si", "Si", "Si", "Si", "Si", "Si", "Si", "Si", "Si", "Si", "Si", "Si", "Si", "Si", "Si", "Si", "Si", "Si", "Si", "Si", "Si", "Si", "Si", "Si", "Si", "Si", "Si", "Si", "Si", "Si", "Si", "Si", "Si", "Si", "Si", "Si", "Si", "Si", "Si", "Si", "Si", "Si", "Si", "Si", "Si", "Si", "Si", "Si", "Si", "Si", "Si", "Si", "Si", "Ni", "Ni", "Si", "Ni", "Si", "Si", "Si", "Si", "Si", "Si", "Ni", "Ni", "Ni", "Ni", "Ni", "Si", "Ni", "Ni", "Ni", "Ni", "Ni", "Ni", "Ni", "Ni", "Ni", "Ni", "Ni", "B", "B", "B", "B", "B", "B", "B", "B", "B", "B", "B", "B", "B", "B", "B", "B", "B", "Ni", "Ni", "Ni", "Ni", "Ni", "Ni", "Ni", "Ni", "Ni", "Ni", "Ni", "Ni", "Ni", "Ni", "Ni", "Ni", "Ni", "Ni", "B", "B", "B", "B", "B", "B", "B", "B", "B", "B", "B", "B", "B", "B", "B", "B", "B", "B", "Ni", "Ni", "Ni", "Ni", "Ni", "Ni", "Ni", "Ni", "Ni", "Ni", "Ni", "Ni", "Ni", "Ni", "Ni", "Ni", "Ni", "Ni"], "cartesian_positions_angstrom": [[-2.395, 4.166, -13.906], [0.142, 9.27, -13.907], [0.166, 2.888, -13.895], [2.686, 7.964, -13.882], [-5.004, 5.414, -13.891], [-1.158, 6.71, -13.886], [-2.399, 10.582, -13.882], [1.453, 5.452, -13.86], [-3.707, 7.992, -13.87], [-1.079, 3.558, -12.877], [1.369, 8.588, -12.865], [-3.695, 4.761, -12.865], [-1.079, 9.965, -12.858], [-3.7, 11.207, -12.858], [-6.312, 6.056, -12.845], [0.14, 6.085, -12.826], [-2.476, 7.318, -12.831], [-4.929, 8.664, -12.813], [-2.956, 2.851, -12.382], [-1.774, 5.443, -12.35], [-0.583, 1.586, -12.332], [-0.606, 7.983, -12.317], [-5.613, 4.17, -12.315], [-2.972, 9.286, -12.3], [0.878, 4.195, -12.287], [2.051, 6.718, -12.269], [-4.415, 6.65, -12.281], [-0.979, 3.663, -10.774], [-0.888, 10.052, -10.758], [1.177, 8.58, -10.752], [-3.692, 11.254, -10.778], [-3.578, 4.623, -10.754], [-6.46, 6.011, -10.716], [-4.825, 8.699, -10.707], [-2.57, 7.153, -10.674], [0.047, 6.136, -10.633], [-2.851, 9.387, -9.862], [-4.521, 6.415, -9.763], [-0.718, 1.582, -9.881], [0.957, 4.222, -9.643], [2.06, 6.805, -9.662], [-5.6, 4.127, -9.588], [-0.734, 8.052, -9.601], [-2.774, 2.853, -9.517], [-1.797, 5.355, -9.442], [-3.772, 7.95, -8.416], [-2.024, 3.941, -7.513], [-1.756, 8.637, -7.476], [1.809, 4.521, -7.405], [-5.71, 3.368, -7.335], [1.918, 6.913, -7.32], [0.0, 7.695, -6.136], [-3.84, 3.879, -6.063], [-3.791, 7.717, -6.18], [-7.694, 3.805, -6.142], [-0.053, 3.826, -6.134], [0.0, 9.616, -4.76], [-3.846, 5.77, -4.76], [-3.846, 9.616, -4.76], [0.0, 1.923, -4.76], [0.0, 5.77, -4.76], [1.923, 5.77, -3.4], [-1.923, 1.923, -3.4], [-1.923, 5.77, -3.4], [-1.923, 9.616, -3.4], [-5.77, 5.77, -3.4], [1.923, 7.693, -2.04], [-1.923, 3.846, -2.04], [-1.923, 7.693, -2.04], [-5.77, 3.846, -2.04], [-5.77, 7.693, -2.04], [-3.846, 7.693, -0.68], [-7.693, 3.846, -0.68], [0.0, 3.846, -0.68], [0.0, 7.693, -0.68], [-3.846, 3.846, -0.68], [-3.846, 9.616, 0.68], [0.0, 1.923, 0.68], [0.0, 5.77, 0.68], [0.0, 9.616, 0.68], [-3.846, 5.77, 0.68], [-1.923, 5.77, 2.04], [-1.923, 9.616, 2.04], [-5.77, 5.77, 2.04], [1.923, 5.77, 2.04], [-1.923, 1.923, 2.04], [-1.923, 7.693, 3.4], [-5.77, 3.846, 3.4], [-5.77, 7.693, 3.4], [1.923, 7.693, 3.4], [-1.923, 3.846, 3.4], [0.0, 3.846, 4.76], [0.0, 7.693, 4.76], [-3.846, 3.846, 4.76], [-3.846, 7.693, 4.76], [-3.846, 11.539, 4.76], [-0.052, 5.759, 6.084], [0.102, 9.638, 6.141], [-3.859, 5.748, 6.091], [-3.888, 9.625, 6.115], [-0.029, 1.933, 6.172], [-1.885, 9.68, 7.353], [-5.755, 5.745, 7.444], [1.836, 5.806, 7.431], [-1.962, 5.649, 7.452], [-1.879, 1.899, 7.675], [-5.625, 7.713, 8.683], [-1.798, 7.66, 8.577], [-5.98, 3.92, 8.893], [2.031, 7.524, 9.019], [-1.806, 4.05, 9.186], [-3.669, 8.464, 9.729], [-1.513, 9.644, 9.726], [-2.425, 2.019, 9.918], [-0.043, 7.75, 10.146], [-3.902, 10.728, 10.332], [-4.095, 3.683, 10.512], [-0.33, 4.842, 10.844], [-6.78, 4.99, 10.959], [-2.89, 6.502, 11.031], [-5.953, 7.434, 10.989], [2.341, 8.302, 11.731], [1.545, 5.835, 11.769], [-0.306, 2.743, 11.848], [-4.802, 5.536, 11.844], [-2.407, 4.345, 11.8], [-0.066, 9.346, 11.856], [-2.378, 10.214, 11.929], [-3.93, 8.259, 11.96], [-0.894, 6.729, 11.942], [-6.877, 4.804, 13.361], [-4.402, 3.598, 13.373], [-3.016, 6.236, 13.427], [-5.739, 7.458, 13.416], [-0.466, 4.803, 13.414], [-4.402, 10.221, 13.45], [0.917, 7.542, 13.483], [-1.917, 2.224, 13.504], [-1.857, 8.662, 13.481], [1.436, 5.598, 13.874], [0.05, 2.838, 13.924], [-2.445, 4.227, 13.897], [-4.996, 5.545, 13.929], [0.078, 9.345, 13.981], [-3.784, 8.117, 14.003], [-1.102, 6.803, 13.991], [-2.489, 10.634, 14.046], [-3.72, 4.897, 14.954], [-6.321, 6.14, 14.964], [-5.038, 8.77, 14.998], [0.154, 6.161, 14.986], [-1.182, 3.554, 14.976], [-3.771, 11.345, 15.019], [-1.188, 10.006, 15.013], [-2.46, 7.429, 15.035], [1.421, 8.725, 15.061], [-1.807, 5.498, 15.568], [0.747, 4.234, 15.56], [-4.394, 6.799, 15.583], [-3.113, 2.975, 15.59], [-0.536, 1.645, 15.604], [-5.642, 4.255, 15.596], [-0.523, 8.076, 15.605], [2.058, 6.842, 15.614], [-3.115, 9.362, 15.628], [0.108, 6.154, 17.108], [-5.034, 8.723, 17.117], [-2.462, 7.424, 17.121], [-1.18, 3.598, 17.112], [-6.297, 6.167, 17.109], [-3.724, 4.891, 17.113], [1.385, 8.738, 17.129], [-3.724, 11.297, 17.128], [-1.173, 10.013, 17.123], [-1.809, 5.519, 17.701], [0.744, 4.233, 17.677], [-4.381, 6.802, 17.706], [-3.1, 2.968, 17.702], [-0.531, 1.678, 17.695], [-5.646, 4.251, 17.702], [-0.537, 8.081, 17.707], [2.038, 6.81, 17.695], [-3.101, 9.359, 17.713], [-0.53, 4.881, 18.73], [-5.671, 7.438, 18.723], [-3.09, 6.16, 18.732], [-1.819, 2.315, 18.731], [-6.932, 4.896, 18.723], [-4.372, 3.607, 18.738], [0.755, 7.443, 18.726], [-4.38, 10.006, 18.735], [-1.822, 8.72, 18.731], [-2.45, 4.239, 19.316], [0.099, 2.962, 19.312], [-5.006, 5.529, 19.321], [0.097, 9.37, 19.319], [2.686, 8.094, 19.311], [-2.451, 10.664, 19.311], [-1.166, 6.805, 19.318], [1.391, 5.509, 19.309], [-3.748, 8.07, 19.319], [-0.545, 4.886, 20.848], [-5.682, 7.43, 20.842], [-3.079, 6.158, 20.852], [-1.839, 2.318, 20.841], [-6.912, 4.899, 20.836], [-4.367, 3.607, 20.854], [0.765, 7.446, 20.818], [-4.363, 10.0, 20.828], [-1.842, 8.73, 20.841]]}}, {"contact_face": "(010)", "contact_strains_percent": [4.2, 2.6], "area_angstrom2": 74.0, "formula": "B48Ni67Si79", "electron_barrier_eV": 0.55, "hole_barrier_eV": 0.57, "interface_energy_J_per_m2": 0.57, "rough_electron_barriers_at_the_semiconductors_upper_and_lower_faces_from_the_field_in_its_middle_eV": [0.49, 0.61], "depth_of_the_deepest_atom_whose_bonding_differs_from_the_bulks_angstrom": 5.4, "k_mesh": [4, 4, 1], "largest_force_eV_per_angstrom": 0.062, "relaxation_settled": true, "thickest_mixed_layer_angstrom": 1.6, "contact_atoms": 115, "contact_atoms_over_3.6_angstrom_from_the_semiconductors": 67, "structure_from_the_learned_potential": {"lattice_angstrom": [[3.846, 7.693, 0.0], [-7.693, 3.846, 0.0], [4.413, 2.426, 33.74]], "species": ["B", "B", "B", "B", "B", "B", "B", "B", "B", "B", "B", "B", "B", "B", "B", "B", "Ni", "Ni", "Ni", "Ni", "Ni", "Ni", "Ni", "Ni", "Ni", "Ni", "Ni", "Ni", "Ni", "Ni", "Ni", "Ni", "Si", "Si", "Si", "Si", "Si", "Si", "Ni", "Si", "Si", "Si", "Si", "Si", "Si", "Si", "Si", "Si", "Si", "Si", "Si", "Si", "Si", "Si", "Si", "Si", "Si", "Si", "Si", "Si", "Si", "Si", "Si", "Si", "Si", "Si", "Si", "Si", "Si", "Si", "Si", "Si", "Si", "Si", "Si", "Si", "Si", "Si", "Si", "Si", "Si", "Si", "Si", "Si", "Si", "Si", "Si", "Si", "Si", "Si", "Si", "Si", "Si", "Si", "Si", "Si", "Si", "Si", "Si", "Si", "Si", "Si", "Si", "Ni", "Si", "Ni", "Si", "Si", "Si", "Si", "Si", "Si", "Si", "Si", "Ni", "Ni", "Ni", "Ni", "Ni", "Ni", "Ni", "Ni", "Ni", "Ni", "Ni", "Ni", "Ni", "Ni", "Ni", "Ni", "B", "B", "B", "B", "B", "B", "B", "B", "B", "B", "B", "B", "B", "B", "B", "B", "Ni", "Ni", "Ni", "Ni", "Ni", "Ni", "Ni", "Ni", "Ni", "Ni", "Ni", "Ni", "Ni", "Ni", "Ni", "Ni", "B", "B", "B", "B", "B", "B", "B", "B", "B", "B", "B", "B", "B", "B", "B", "B", "Ni", "Ni", "Ni", "Ni", "Ni", "Ni", "Ni", "Ni", "Ni", "Ni", "Ni", "Ni", "Ni", "Ni", "Ni", "Ni"], "cartesian_positions_angstrom": [[-0.476, 2.56, -14.094], [-3.301, 1.591, -14.094], [-2.345, 8.313, -14.059], [-4.371, 4.457, -14.056], [-5.28, 7.376, -14.057], [-7.106, 3.547, -14.053], [1.511, 6.404, -14.055], [-1.461, 5.432, -14.047], [-2.775, 9.762, -13.108], [1.964, 4.982, -13.109], [-4.848, 5.939, -13.095], [-1.914, 6.859, -13.096], [1.07, 7.832, -13.114], [-3.822, 3.007, -13.068], [-1.008, 4.009, -13.096], [0.039, 1.143, -13.053], [-1.882, 2.076, -12.672], [-0.799, 8.714, -12.61], [0.875, 3.101, -12.603], [-3.81, 7.871, -12.583], [3.086, 6.903, -12.581], [-3.038, 4.931, -12.568], [0.019, 5.922, -12.552], [-5.74, 4.018, -12.494], [-2.557, 9.53, -11.122], [2.054, 5.153, -11.073], [-5.001, 6.227, -11.082], [-2.058, 6.687, -11.061], [1.314, 7.832, -11.094], [-1.262, 4.019, -11.08], [-3.603, 2.76, -11.017], [-0.209, 1.383, -10.962], [0.702, 3.362, -10.292], [-0.636, 8.496, -10.268], [3.496, 6.968, -10.257], [-3.506, 4.824, -10.237], [0.005, 5.936, -10.201], [-3.823, 7.92, -10.105], [-5.759, 3.904, -9.825], [-1.951, 1.948, -9.408], [-5.633, 5.937, -8.86], [-2.18, 9.478, -8.803], [1.953, 5.828, -8.778], [-1.901, 5.745, -8.764], [-1.877, 3.694, -7.604], [1.895, 7.868, -7.595], [-5.783, 3.846, -7.518], [1.981, 3.901, -7.386], [-1.961, 7.644, -7.361], [0.034, 7.715, -6.131], [-3.811, 3.827, -6.185], [-3.843, 7.691, -6.023], [-7.73, 3.872, -6.17], [-0.016, 3.822, -6.139], [0.0, 9.616, -4.76], [-3.846, 5.77, -4.76], [-3.846, 9.616, -4.76], [0.0, 1.923, -4.76], [0.0, 5.77, -4.76], [1.923, 5.77, -3.4], [-1.923, 1.923, -3.4], [-1.923, 5.77, -3.4], [-1.923, 9.616, -3.4], [-5.77, 5.77, -3.4], [1.923, 7.693, -2.04], [-1.923, 3.846, -2.04], [-1.923, 7.693, -2.04], [-5.77, 3.846, -2.04], [-5.77, 7.693, -2.04], [-3.846, 7.693, -0.68], [-7.693, 3.846, -0.68], [0.0, 3.846, -0.68], [0.0, 7.693, -0.68], [-3.846, 3.846, -0.68], [-3.846, 9.616, 0.68], [0.0, 1.923, 0.68], [0.0, 5.77, 0.68], [0.0, 9.616, 0.68], [-3.846, 5.77, 0.68], [-1.923, 5.77, 2.04], [-1.923, 9.616, 2.04], [-5.77, 5.77, 2.04], [1.923, 5.77, 2.04], [-1.923, 1.923, 2.04], [-1.923, 7.693, 3.4], [-5.77, 3.846, 3.4], [-5.77, 7.693, 3.4], [1.923, 7.693, 3.4], [-1.923, 3.846, 3.4], [0.0, 3.846, 4.76], [0.0, 7.693, 4.76], [-3.846, 3.846, 4.76], [-3.846, 7.693, 4.76], [-3.846, 11.539, 4.76], [-0.05, 5.775, 6.095], [-0.063, 9.622, 6.108], [-3.818, 5.803, 6.211], [-3.861, 9.584, 6.108], [0.031, 1.902, 6.125], [1.894, 5.148, 7.245], [-5.746, 6.564, 7.33], [-1.93, 1.945, 7.369], [-2.027, 9.561, 7.55], [-0.1, 8.419, 8.162], [-2.398, 5.792, 8.138], [-0.119, 5.752, 8.32], [-1.123, 3.752, 8.659], [-1.838, 7.898, 9.499], [-2.516, 10.601, 9.57], [1.926, 5.905, 9.557], [-5.138, 6.977, 9.615], [0.248, 1.965, 9.725], [1.519, 8.728, 9.635], [-3.431, 4.114, 9.693], [-3.121, 6.264, 10.417], [0.629, 4.162, 10.468], [-3.82, 8.812, 10.469], [-0.49, 9.798, 10.48], [3.267, 7.629, 10.497], [0.109, 7.053, 10.474], [-5.515, 4.814, 10.551], [-1.733, 2.985, 10.705], [-1.817, 7.914, 11.956], [1.967, 5.911, 11.989], [-2.646, 10.638, 12.023], [0.17, 2.034, 12.064], [-4.862, 6.932, 12.032], [-3.629, 4.075, 12.056], [-0.992, 5.084, 12.059], [1.21, 8.77, 12.057], [0.971, 4.032, 12.5], [-2.818, 6.001, 12.498], [-3.755, 8.818, 12.517], [0.085, 6.914, 12.493], [-0.772, 9.785, 12.526], [3.053, 7.828, 12.569], [-5.63, 4.965, 12.581], [-1.788, 3.066, 12.659], [-3.289, 7.396, 13.478], [-4.202, 10.245, 13.486], [0.533, 5.464, 13.487], [-0.341, 8.348, 13.487], [-5.122, 3.529, 13.51], [-6.164, 6.434, 13.538], [-1.283, 1.593, 13.551], [-2.293, 4.551, 13.556], [-3.252, 2.57, 14.086], [1.553, 7.356, 14.063], [-7.071, 4.48, 14.08], [-2.275, 9.286, 14.063], [-1.35, 6.473, 14.066], [-0.354, 3.541, 14.09], [-5.205, 8.359, 14.051], [-4.205, 5.475, 14.072], [-1.328, 1.603, 15.581], [-4.213, 10.264, 15.548], [-5.17, 3.534, 15.566], [-0.367, 8.343, 15.554], [0.585, 5.469, 15.549], [-6.128, 6.423, 15.568], [-3.258, 7.392, 15.547], [-2.286, 4.511, 15.578], [-3.251, 2.574, 16.13], [1.55, 7.382, 16.11], [-7.094, 4.493, 16.125], [-2.289, 9.308, 16.104], [-1.329, 6.431, 16.11], [-0.363, 3.538, 16.135], [-5.174, 8.35, 16.098], [-4.204, 5.464, 16.122], [1.068, 8.822, 17.08], [2.033, 5.944, 17.062], [-2.773, 10.747, 17.075], [-1.813, 7.871, 17.069], [-0.839, 4.986, 17.072], [0.122, 2.09, 17.08], [-4.682, 6.909, 17.065], [-3.727, 4.02, 17.079], [-0.854, 9.787, 17.631], [0.101, 6.908, 17.63], [2.991, 7.86, 17.634], [-3.734, 8.833, 17.614], [-2.751, 5.951, 17.633], [-1.802, 3.055, 17.636], [1.092, 4.022, 17.617], [-5.644, 4.978, 17.633], [1.054, 8.821, 19.127], [2.006, 5.96, 19.106], [-2.793, 10.76, 19.12], [-1.83, 7.866, 19.13], [-0.818, 4.983, 19.131], [0.135, 2.073, 19.117], [-4.651, 6.891, 19.106], [-3.709, 4.022, 19.117]]}, "structure_relaxed_in_r2scan": {"lattice_angstrom": [[3.846, 7.693, 0.0], [-7.693, 3.846, 0.0], [4.412, 2.445, 33.768]], "species": ["B", "B", "B", "B", "B", "B", "B", "B", "B", "B", "B", "B", "B", "B", "B", "B", "Ni", "Ni", "Ni", "Ni", "Ni", "Ni", "Ni", "Ni", "Ni", "Ni", "Ni", "Ni", "Ni", "Ni", "Ni", "Ni", "Si", "Si", "Si", "Si", "Si", "Si", "Ni", "Si", "Si", "Si", "Si", "Si", "Si", "Si", "Si", "Si", "Si", "Si", "Si", "Si", "Si", "Si", "Si", "Si", "Si", "Si", "Si", "Si", "Si", "Si", "Si", "Si", "Si", "Si", "Si", "Si", "Si", "Si", "Si", "Si", "Si", "Si", "Si", "Si", "Si", "Si", "Si", "Si", "Si", "Si", "Si", "Si", "Si", "Si", "Si", "Si", "Si", "Si", "Si", "Si", "Si", "Si", "Si", "Si", "Si", "Si", "Si", "Si", "Si", "Si", "Si", "Ni", "Si", "Ni", "Si", "Si", "Si", "Si", "Si", "Si", "Si", "Si", "Ni", "Ni", "Ni", "Ni", "Ni", "Ni", "Ni", "Ni", "Ni", "Ni", "Ni", "Ni", "Ni", "Ni", "Ni", "Ni", "B", "B", "B", "B", "B", "B", "B", "B", "B", "B", "B", "B", "B", "B", "B", "B", "Ni", "Ni", "Ni", "Ni", "Ni", "Ni", "Ni", "Ni", "Ni", "Ni", "Ni", "Ni", "Ni", "Ni", "Ni", "Ni", "B", "B", "B", "B", "B", "B", "B", "B", "B", "B", "B", "B", "B", "B", "B", "B", "Ni", "Ni", "Ni", "Ni", "Ni", "Ni", "Ni", "Ni", "Ni", "Ni", "Ni", "Ni", "Ni", "Ni", "Ni", "Ni"], "cartesian_positions_angstrom": [[-0.472, 2.533, -14.098], [-3.314, 1.568, -14.095], [-2.355, 8.284, -14.054], [-4.374, 4.435, -14.061], [-5.294, 7.351, -14.057], [-7.12, 3.513, -14.057], [1.503, 6.38, -14.052], [-1.464, 5.41, -14.046], [-2.792, 9.734, -13.129], [1.958, 4.954, -13.117], [-4.856, 5.907, -13.124], [-1.921, 6.835, -13.111], [1.055, 7.815, -13.138], [-3.827, 2.987, -13.08], [-1.004, 3.977, -13.129], [0.03, 1.111, -13.077], [-1.888, 2.052, -12.682], [-0.829, 8.712, -12.615], [0.879, 3.07, -12.601], [-3.828, 7.834, -12.588], [3.064, 6.865, -12.57], [-3.028, 4.914, -12.568], [0.021, 5.895, -12.56], [-5.747, 3.977, -12.54], [-2.608, 9.502, -11.128], [2.022, 5.08, -11.065], [-5.003, 6.159, -11.106], [-2.015, 6.696, -11.071], [1.255, 7.822, -11.113], [-1.214, 3.988, -11.11], [-3.571, 2.748, -11.018], [-0.236, 1.306, -11.008], [0.696, 3.235, -10.27], [-0.668, 8.522, -10.262], [3.462, 6.927, -10.248], [-3.453, 4.814, -10.244], [0.012, 5.907, -10.191], [-3.828, 7.845, -10.116], [-5.75, 3.908, -9.843], [-1.924, 1.965, -9.44], [-5.496, 5.944, -8.843], [-2.238, 9.516, -8.813], [1.942, 5.824, -8.758], [-1.888, 5.757, -8.751], [-1.87, 3.691, -7.598], [1.886, 7.89, -7.599], [-5.775, 3.868, -7.513], [1.993, 3.905, -7.375], [-1.974, 7.67, -7.379], [0.02, 7.724, -6.132], [-3.808, 3.825, -6.182], [-3.836, 7.695, -6.016], [-7.731, 3.877, -6.176], [-0.006, 3.818, -6.131], [0.0, 9.616, -4.76], [-3.846, 5.77, -4.76], [-3.846, 9.616, -4.76], [0.0, 1.923, -4.76], [0.0, 5.77, -4.76], [1.923, 5.77, -3.4], [-1.923, 1.923, -3.4], [-1.923, 5.77, -3.4], [-1.923, 9.616, -3.4], [-5.77, 5.77, -3.4], [1.923, 7.693, -2.04], [-1.923, 3.846, -2.04], [-1.923, 7.693, -2.04], [-5.77, 3.846, -2.04], [-5.77, 7.693, -2.04], [-3.846, 7.693, -0.68], [-7.693, 3.846, -0.68], [0.0, 3.846, -0.68], [0.0, 7.693, -0.68], [-3.846, 3.846, -0.68], [-3.846, 9.616, 0.68], [0.0, 1.923, 0.68], [0.0, 5.77, 0.68], [0.0, 9.616, 0.68], [-3.846, 5.77, 0.68], [-1.923, 5.77, 2.04], [-1.923, 9.616, 2.04], [-5.77, 5.77, 2.04], [1.923, 5.77, 2.04], [-1.923, 1.923, 2.04], [-1.923, 7.693, 3.4], [-5.77, 3.846, 3.4], [-5.77, 7.693, 3.4], [1.923, 7.693, 3.4], [-1.923, 3.846, 3.4], [0.0, 3.846, 4.76], [0.0, 7.693, 4.76], [-3.846, 3.846, 4.76], [-3.846, 7.693, 4.76], [-3.846, 11.539, 4.76], [-0.061, 5.781, 6.093], [-0.092, 9.628, 6.115], [-3.81, 5.802, 6.187], [-3.838, 9.596, 6.106], [0.035, 1.897, 6.13], [1.889, 5.141, 7.19], [-5.719, 6.598, 7.287], [-1.937, 2.001, 7.353], [-2.053, 9.599, 7.642], [-0.111, 8.46, 8.139], [-2.387, 5.788, 8.126], [-0.119, 5.736, 8.33], [-1.144, 3.747, 8.698], [-1.801, 7.863, 9.492], [-2.589, 10.782, 9.563], [1.897, 5.752, 9.56], [-5.132, 6.972, 9.571], [0.207, 1.78, 9.733], [1.498, 8.782, 9.606], [-3.475, 4.092, 9.676], [-3.115, 6.238, 10.388], [0.574, 4.013, 10.425], [-3.774, 8.831, 10.44], [-0.551, 9.796, 10.485], [3.08, 7.527, 10.539], [0.195, 7.087, 10.453], [-5.458, 4.885, 10.561], [-1.793, 2.987, 10.714], [-1.803, 7.877, 11.932], [1.928, 5.834, 12.001], [-2.668, 10.678, 11.983], [0.132, 1.99, 12.045], [-4.856, 6.946, 12.009], [-3.641, 4.062, 12.069], [-0.962, 5.056, 12.069], [1.168, 8.773, 12.07], [0.953, 3.994, 12.504], [-2.819, 5.981, 12.486], [-3.754, 8.816, 12.495], [0.096, 6.9, 12.49], [-0.796, 9.782, 12.513], [3.015, 7.811, 12.584], [-5.633, 4.967, 12.578], [-1.798, 3.058, 12.674], [-3.29, 7.391, 13.442], [-4.215, 10.225, 13.459], [0.527, 5.444, 13.489], [-0.359, 8.337, 13.474], [-5.138, 3.522, 13.493], [-6.177, 6.416, 13.517], [-1.3, 1.58, 13.545], [-2.296, 4.543, 13.545], [-3.265, 2.554, 14.099], [1.535, 7.348, 14.068], [-7.081, 4.468, 14.086], [-2.284, 9.282, 14.036], [-1.355, 6.464, 14.057], [-0.361, 3.52, 14.106], [-5.208, 8.344, 14.058], [-4.208, 5.469, 14.076], [-1.336, 1.595, 15.576], [-4.218, 10.25, 15.536], [-5.176, 3.525, 15.555], [-0.381, 8.336, 15.547], [0.578, 5.465, 15.549], [-6.132, 6.42, 15.563], [-3.264, 7.381, 15.53], [-2.293, 4.507, 15.57], [-3.263, 2.565, 16.143], [1.543, 7.375, 16.125], [-7.101, 4.488, 16.129], [-2.299, 9.304, 16.101], [-1.337, 6.424, 16.112], [-0.366, 3.527, 16.147], [-5.178, 8.344, 16.105], [-4.211, 5.458, 16.129], [1.061, 8.815, 17.085], [2.028, 5.94, 17.066], [-2.781, 10.74, 17.073], [-1.828, 7.865, 17.063], [-0.847, 4.979, 17.074], [0.116, 2.082, 17.085], [-4.686, 6.901, 17.067], [-3.737, 4.012, 17.082], [-0.869, 9.782, 17.648], [0.09, 6.899, 17.645], [2.987, 7.855, 17.653], [-3.746, 8.833, 17.631], [-2.758, 5.941, 17.648], [-1.814, 3.052, 17.654], [1.093, 4.008, 17.636], [-5.652, 4.971, 17.649], [1.052, 8.81, 19.13], [1.996, 5.956, 19.11], [-2.798, 10.754, 19.133], [-1.848, 7.864, 19.121], [-0.818, 4.969, 19.126], [0.126, 2.075, 19.136], [-4.654, 6.881, 19.107], [-3.728, 4.026, 19.127]]}}], "notes_on_the_results": {"notes": ["in 2 of its 3 cells the two crystals have mixed, so the interface isn't abrupt: the barrier there is that of the mixed layer found, and not of the contact's own crystal and face, and the interface energy includes the heat of that reaction, as far as this thin cell and short search let it go", "the search could add or remove atoms at the chemical potentials given, as if from a reservoir, and the interface energy includes what that gained; had the two crystals been their only source, with pure elements left over, the same cells would give 0.90 J/m², or less if those elements reacted in turn"]}, "run_times": ["structure search with the learned potential PET-MAD, 8 runs (170 to 260 atoms): 790 to 1,676 s each on 16 vCPUs (AMD EPYC, Intel Xeon).", "r²SCAN relaxation in our DFT code, 3 runs (194 to 250 atoms): 218 to 741 s each on 16 vCPUs (AMD EPYC, Intel Xeon).", "r²SCAN single point in our DFT code (250 atoms): 1,234 s on 16 vCPUs (AMD EPYC).", "r²SCAN single point in our DFT code, 2 runs (194 to 210 atoms): 206 to 255 s each on 16 vCPUs (AMD EPYC)."]}